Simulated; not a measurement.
{"material": "amorphous SiO₂/largely crystalline HfO₂ with an oxide layer of Tm, at 3.6×10¹⁴ cations/cm²", "family": "thinner and thicker dipole layers between amorphous silica and largely crystalline hafnia", "design": {"dopant": "Tm", "codopant": null, "share": 50, "cations": 4}, "added_cations_1e14_per_cm2": {"Tm": 3.63}, "method": "Learned potentials made this structure. NEP89 quenched the two films, and PET-MAD relaxed them, and then, with every mass set to 25 u, melted the middle of the stack at 5000 K, held it at 3200 K for 4.5 ps, cooled it to 1400 K in 9 ps and then to 100 K, and relaxed it. r²SCAN in our DFT code at 500 eV (PAW, Γ point, dipole correction) then relaxed it for up to 12 steps, towards 0.12 eV/Å. Atoms tagged 0 stayed where the potentials put them, and those tagged 2 moved as one body. The undoped stacks' and crystalline oxides' values were calculated beforehand in our DFT code, with the same PAW files. A threshold shift is the vacuum step of a blank, which is the same stack with a layer of HfO₂, less this stack's. The learned potential is poor for open 4f shells, so it melted Lu in place of Tm, and only the DFT relaxation tells the two apart. There Tm is trivalent, with its 4f electrons held in the core, so their levels are left out of the gap. The blank's layer has as many cations as this one. What HSE06 adds to the blank is taken from a blank with eight. No cell was tested for whether bonds still join the silica to the hafnia.", "check_against_measurements": "At this dose the method failed its check. With La, Al and Y, mean shifts from the blank were 0.165 V off, where predicting no shift gives 0.166, though the three came out in the measured order. From the stack with no layer, which wasn't the check's zero, they were 0.05 V off. The measured values were interpolated or scaled from other doses, and the other elements and quantities are unchecked at this one. No measured shift was compared for Tm.", "limits": "There is no silicon channel, gate metal or fixed charge, and the layer was put at the interface by hand. The potentials have no explicit long-range electrostatics. PET-MAD's energies favour large dipoles more than r²SCAN's do, so it probably exaggerates differences between layers. The slab's free faces can set its gap. The melt's height is fixed by an assumed volume for each oxide, which the added thickness mostly repeats.", "note": "This is one small glass. Its step scatters from glass to glass by 0.6 to 1.2 V, depending on the layer, so only the mean of many is a prediction. A state's shares are as our DFT code divides it among the atoms, and another division would give other shares.", "caution": "Some of these results are doubtful; see the notes after them.", "zero_of_the_shifts": "The blank only adds HfO₂ to HfO₂, which should shift nothing, yet its vacuum step lies 0.21 ± 0.05 V from that of the stack with no layer, for an unknown cause. So the zero of these shifts is unsure by about that much, and those from the blank were mostly more negative than the measured ones. This layer's mean shift is negative from the blank and positive from the stack with no layer, so the calculation doesn't show which way it moves a threshold.", "threshold_shift_of_all_cells_V": {"mean": -0.012, "standard_error": 0.068, "cells": 128, "mean_from_the_stack_with_no_layer": 0.201}, "r2SCAN": {"vacuum_step_hafnia_less_silica_eV": -1.786, "slab_gap_eV": 3.843, "highest_filled_state_shares": {"O": 0.95, "Si": 0.02, "Hf": 0.01, "Tm": 0.02}, "lowest_empty_state_shares": {"O": 0.43, "Si": 0.0, "Hf": 0.57, "Tm": 0.0}, "threshold_shift_V": 0.08, "largest_force_left_eV_per_angstrom": 2.065, "dopants": {"Tm": {"effective_coordination_number": 5.07, "oxygen_bond_angstrom": 2.207, "share_of_its_oxygens_on_Si": 0.68, "share_of_its_oxygens_on_Hf": 0.58}}, "Si_O_Si_bridges": 38, "oxygens_on_one_Si": 20, "O_O_bonds": 0}, "structure_from_the_learned_potentials": {"cell_angstrom": [10.5, 10.5, 28.0], "elements": "O O O O O Si Si O Si Si Si Si O O O O O O Si O O O Si O Si Si O Si Si O O O O O O Si O O O O Si O O O O Si Si Si O O O Si Si Si O O O O O O O Si O O O Si O O Si Si O O Hf Hf O Hf Hf O Hf O O O O O Hf O O O O Hf O O Hf Hf Hf Hf Hf O Hf O O Hf Hf O O O O O O O O Hf O O Hf O Hf O O O O O Hf O O Hf O O O O O Hf O O O O Hf O Hf O O O Hf O Tm Tm O Tm O O O O O Tm", "tags": "1110001010101101001111000100110001011100111010110101001111011100011100002121211222111211111221211111222121112222222222212111111221222111211212221111111111", "positions_angstrom": [[10.2, 10.206, 16.816], [10.309, 8.2, 8.48], [9.974, 8.971, 12.932], [3.056, 2.138, 5.395], [9.836, 2.84, 7.688], [6.588, 8.017, 8.645], [9.496, 5.941, 12.097], [6.633, 6.939, 7.441], [2.919, 8.254, 9.533], [5.746, 5.693, 6.953], [5.401, 3.544, 11.49], [9.728, 3.36, 6.134], [9.384, 9.595, 10.468], [6.487, 2.727, 12.267], [7.892, 8.933, 8.49], [1.464, 2.548, 12.053], [4.562, 0.267, 6.563], [6.863, 2.815, 7.628], [6.446, 6.593, 11.55], [9.875, 1.082, 12.007], [10.413, 7.871, 17.758], [6.548, 7.34, 10.124], [1.737, 2.535, 6.229], [1.404, 1.349, 7.305], [3.181, 6.99, 6.808], [0.283, 6.991, 9.477], [0.522, 5.616, 8.637], [4.098, 9.515, 7.429], [9.244, 10.059, 11.989], [4.475, 9.73, 13.369], [2.936, 9.624, 8.581], [5.341, 8.984, 8.318], [10.031, 4.957, 6.259], [1.703, 10.344, 11.631], [1.696, 6.51, 6.407], [0.958, 1.168, 11.315], [3.876, 8.474, 10.847], [3.085, 7.563, 13.389], [3.284, 7.019, 8.443], [5.412, 4.876, 8.314], [9.451, 8.782, 16.805], [0.616, 1.626, 9.78], [5.837, 5.137, 11.385], [1.871, 3.975, 6.997], [3.939, 3.457, 12.209], [6.883, 3.196, 6.033], [1.104, 6.915, 17.272], [2.635, 2.96, 13.05], [3.531, 8.483, 6.306], [2.25, 4.193, 14.081], [0.426, 2.668, 5.273], [4.122, 8.456, 12.439], [5.512, 3.273, 8.428], [0.095, 1.511, 8.261], [9.739, 6.607, 10.633], [7.909, 6.683, 12.402], [1.578, 7.647, 10.2], [4.114, 8.581, 16.123], [6.562, 4.777, 5.904], [6.517, 7.326, 15.193], [7.769, 10.111, 12.62], [9.326, 9.431, 8.882], [9.449, 0.382, 8.163], [4.343, 6.039, 6.228], [8.344, 2.953, 5.426], [6.931, 1.899, 15.694], [5.356, 2.927, 9.978], [5.525, 7.512, 12.593], [0.892, 5.282, 7.099], [4.426, 1.811, 6.186], [4.299, 2.592, 7.609], [5.72, 2.302, 5.338], [7.374, 1.81, 22.297], [0.412, 3.53, 18.341], [2.122, 0.666, 22.716], [3.812, 5.357, 18.313], [3.874, 1.817, 22.296], [9.128, 4.362, 19.112], [0.323, 0.389, 18.553], [2.118, 5.92, 22.724], [0.371, 3.07, 20.718], [9.122, 8.36, 22.666], [0.121, 6.412, 13.173], [5.032, 7.124, 18.441], [3.792, 8.867, 18.143], [5.626, 0.666, 22.72], [5.366, 1.715, 15.276], [1.326, 6.936, 15.617], [1.933, 9.746, 14.802], [7.336, 0.255, 18.447], [1.772, 1.88, 18.648], [0.369, 5.595, 20.909], [3.869, 7.07, 22.294], [6.954, 7.389, 18.717], [9.122, 9.728, 21.187], [3.833, 1.836, 18.649], [7.306, 3.663, 18.591], [0.714, 3.2, 16.378], [0.592, 4.817, 15.275], [5.467, 5.025, 14.543], [9.119, 5.918, 22.727], [0.371, 1.813, 22.297], [5.623, 9.731, 21.191], [5.577, 4.559, 19.139], [5.621, 5.922, 22.723], [2.147, 9.755, 19.032], [3.79, 5.642, 16.322], [2.484, 7.154, 18.091], [7.374, 0.345, 20.899], [5.621, 3.108, 22.671], [9.122, 3.105, 22.679], [2.121, 9.734, 21.188], [2.118, 8.361, 22.66], [0.37, 8.321, 20.707], [7.372, 7.067, 22.296], [0.37, 0.348, 20.901], [9.121, 4.477, 21.204], [7.381, 3.068, 20.718], [5.618, 8.362, 22.666], [9.08, 9.986, 19.193], [3.872, 8.322, 20.708], [3.093, 1.851, 14.172], [3.7, 0.055, 15.045], [7.91, 8.639, 17.465], [2.167, 4.52, 19.112], [1.015, 8.198, 13.984], [8.042, 2.203, 14.623], [7.376, 8.317, 20.71], [3.87, 5.594, 20.911], [5.765, 9.523, 18.977], [3.875, 0.348, 20.904], [5.621, 4.482, 21.201], [2.123, 3.108, 22.671], [6.079, 1.822, 18.769], [9.487, 1.93, 18.415], [6.958, 3.317, 16.629], [0.37, 7.069, 22.293], [3.933, 3.359, 17.475], [4.592, 6.882, 14.937], [9.12, 0.661, 22.717], [0.519, 5.419, 17.317], [7.373, 5.594, 20.91], [2.118, 4.481, 21.2], [3.873, 3.07, 20.714], [7.849, 8.406, 13.869], [4.162, 3.562, 15.347], [3.846, 0.36, 17.28], [8.44, 2.598, 12.698], [7.329, 0.578, 16.545], [9.218, 4.884, 14.939], [9.432, 8.232, 15.289], [9.222, 4.39, 12.057], [7.422, 5.753, 17.744], [7.347, 5.293, 15.625]]}, "structure_after_r2SCAN": {"cell_angstrom": [10.5, 10.5, 28.0], "elements": "O O O O O Si Si O Si Si Si Si O O O O O O Si O O O Si O Si Si O Si Si O O O O O O Si O O O O Si O O O O Si Si Si O O O Si Si Si O O O O O O O Si O O O Si O O Si Si O O Hf Hf O Hf Hf O Hf O O O O O Hf O O O O Hf O O Hf Hf Hf Hf Hf O Hf O O Hf Hf O O O O O O O O Hf O O Hf O Hf O O O O O Hf O O Hf O O O O O Hf O O O O Hf O Hf O O O Hf O Tm Tm O Tm O O O O O Tm", "tags": "1110001010101101001111000100110001011100111010110101001111011100011100002121211222111211111221211111222121112222222222212111111221222111211212221111111111", "positions_angstrom": [[9.724, 10.026, 16.332], [10.325, 8.181, 8.311], [9.603, 9.164, 13.055], [3.056, 2.138, 5.395], [9.836, 2.84, 7.688], [6.588, 8.017, 8.645], [9.392, 6.019, 11.91], [6.633, 6.939, 7.441], [2.88, 8.248, 9.486], [5.746, 5.693, 6.953], [5.404, 3.621, 11.491], [9.728, 3.36, 6.134], [9.649, 9.53, 10.385], [6.6, 3.081, 12.352], [7.892, 8.933, 8.49], [1.363, 2.407, 11.989], [4.562, 0.267, 6.563], [6.863, 2.815, 7.628], [6.37, 6.611, 11.51], [9.665, 1.091, 11.899], [10.229, 7.895, 17.512], [6.547, 7.352, 10.105], [1.737, 2.535, 6.229], [1.404, 1.349, 7.305], [3.181, 6.99, 6.808], [0.24, 7.03, 9.4], [0.522, 5.616, 8.637], [4.098, 9.515, 7.429], [8.991, 10.07, 11.802], [4.458, 9.812, 13.223], [2.936, 9.624, 8.581], [5.341, 8.984, 8.318], [10.031, 4.957, 6.259], [1.439, 10.164, 11.893], [1.696, 6.51, 6.407], [0.798, 1.023, 11.342], [3.878, 8.548, 10.725], [2.996, 7.672, 13.145], [3.284, 7.019, 8.443], [5.412, 4.876, 8.314], [9.07, 8.551, 16.554], [0.684, 1.42, 9.761], [5.601, 5.242, 11.308], [1.871, 3.975, 6.997], [3.934, 3.334, 12.179], [6.883, 3.196, 6.033], [0.887, 6.978, 16.886], [2.536, 2.954, 12.918], [3.531, 8.483, 6.306], [2.158, 4.314, 13.75], [0.426, 2.668, 5.273], [4.1, 8.557, 12.3], [5.512, 3.273, 8.428], [0.095, 1.511, 8.261], [9.597, 6.836, 10.51], [7.8, 6.628, 12.414], [1.529, 7.674, 10.164], [3.877, 8.612, 15.859], [6.562, 4.777, 5.904], [6.247, 7.465, 15.032], [7.379, 9.928, 11.934], [9.361, 9.4, 8.802], [9.449, 0.382, 8.163], [4.343, 6.039, 6.228], [8.344, 2.953, 5.426], [6.832, 1.715, 15.295], [5.42, 2.942, 9.997], [5.472, 7.594, 12.503], [0.892, 5.282, 7.099], [4.426, 1.811, 6.186], [4.299, 2.592, 7.609], [5.72, 2.302, 5.338], [7.117, 1.848, 21.876], [0.204, 3.559, 17.833], [1.864, 0.705, 22.295], [3.575, 5.357, 17.927], [3.616, 1.855, 21.875], [8.878, 4.345, 18.687], [0.018, 0.372, 17.978], [1.861, 5.958, 22.303], [0.113, 3.108, 20.297], [8.864, 8.398, 22.244], [0.016, 6.492, 12.99], [4.8, 7.115, 18.1], [3.544, 8.879, 17.838], [5.368, 0.704, 22.298], [5.26, 1.679, 14.842], [1.115, 7.135, 15.256], [1.773, 9.853, 14.622], [6.998, 0.148, 18.098], [1.518, 1.889, 18.187], [0.111, 5.634, 20.488], [3.611, 7.108, 21.873], [6.69, 7.06, 18.462], [8.864, 9.766, 20.766], [3.524, 1.855, 18.309], [7.107, 3.589, 18.074], [0.622, 3.307, 15.9], [0.46, 4.952, 14.802], [5.43, 5.167, 14.264], [8.861, 5.956, 22.306], [0.113, 1.851, 21.876], [5.365, 9.769, 20.77], [5.434, 4.643, 18.712], [5.363, 5.96, 22.302], [1.874, 9.796, 18.606], [3.561, 5.622, 15.969], [2.26, 7.136, 17.741], [7.116, 0.383, 20.478], [5.363, 3.147, 22.25], [8.865, 3.143, 22.258], [1.863, 9.772, 20.767], [1.86, 8.4, 22.239], [0.113, 8.36, 20.286], [7.114, 7.105, 21.875], [0.113, 0.386, 20.48], [8.863, 4.515, 20.783], [7.123, 3.106, 20.297], [5.36, 8.401, 22.245], [8.843, 10.107, 18.793], [3.614, 8.36, 20.287], [2.894, 1.933, 14.128], [3.574, 0.132, 14.875], [7.623, 8.47, 17.418], [1.916, 4.53, 18.684], [0.965, 8.495, 13.519], [8.008, 1.643, 14.284], [7.118, 8.355, 20.288], [3.613, 5.633, 20.49], [5.363, 9.61, 18.661], [3.617, 0.386, 20.482], [5.364, 4.521, 20.78], [1.866, 3.146, 22.25], [5.915, 1.849, 18.318], [9.307, 1.973, 17.812], [6.876, 3.249, 16.066], [0.112, 7.107, 21.872], [3.784, 3.358, 17.136], [4.393, 6.931, 14.701], [8.862, 0.7, 22.296], [0.236, 5.499, 16.847], [7.116, 5.632, 20.489], [1.861, 4.519, 20.779], [3.616, 3.108, 20.293], [7.465, 8.702, 13.756], [4.217, 3.611, 15.03], [3.653, 0.403, 16.94], [8.607, 2.883, 12.743], [6.938, 0.328, 16.186], [9.092, 4.399, 14.28], [8.812, 7.728, 15.203], [9.298, 4.481, 11.513], [7.241, 5.639, 17.236], [7.372, 5.523, 15.106]]}, "notes_on_the_results": {"known_limit": "Where our DFT code holds a lanthanide's 4f shell in the core, it uses pslibrary's PAW files with an added f projector. That projector was set by agreement with VASP, so a repeat in VASP isn't wholly independent. "}, "run_times": ["melt and quench of 2 cells with the learned potential PET-MAD, 64 runs (154 atoms): 1,906 to 5,126 s each on 4 vCPUs (AMD EPYC, Intel Xeon).", "r²SCAN relaxation in our DFT code, 128 runs (154 atoms): 114 to 823 s each on 16 vCPUs (AMD EPYC, Intel Xeon).", "HSE06 single point in our DFT code, 4 runs (154 atoms): 477 to 564 s each on 16 vCPUs (AMD EPYC)."]}